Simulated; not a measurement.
{"formula": "Sr2RhSnO6", "space_group": "P2_1/c", "property": "relaxed structure and formation energy", "method": {"name": "r²SCAN", "program": "dft", "known_error": "On oxides and halides in our tests, it missed measured formation enthalpies by 0.07 eV per atom and volumes by 1% on average. Its competing phases and elements may have used one too. Put on one zero, their energies agreed within 0.13 meV per atom in nine of ten, but about one magnetic run in fifty ended in another state."}, "notes": ["A learned potential took the relaxation's first steps, and DFT finished it. No distortion of lower symmetry was looked for, except any that an order of spins or orbitals brings, so the crystal may be unstable against one.", "The values with spin–orbit coupling rest on a further run, with no atom moved and the spins started along c. All the others leave it out.", "The hull is built from a list of measured and predicted phases of these elements, in the same method. Most of those were relaxed by a learned potential and then loosely by DFT, which in a few left the potential's cell as it was.", "In our tests the cohesive energies of 22 transition metals missed by 0.4 eV per atom on average, and a compound carries its elements' errors in proportion.", "A label such as O1 counts that element's sites, in the structure's order.", "Through its 9 O, Sr shares faces with 1 Rh and 1 Sn, edges with 6 Sr, 3 Rh and 3 Sn, and corners with 6 Sr. Through its 6 O, Rh shares faces with 2 Sr, edges with 6 Sr, and corners with 6 Sn. Through its 6 O, Sn shares faces with 2 Sr, edges with 6 Sr, and corners with 6 Rh.", "The formation energy is relative to fcc Sr (ferromagnetic in r²SCAN, unlike the real metal; the moments lower that metal by about 8 meV per Sr atom), fcc Rh, grey Sn and O₂ molecules.", "Our list of phases has no other structure of this formula, so none was compared.", "Its gap is called direct or indirect in the zone of the magnetic cell, which is twice as large as the crystal's primitive cell and folds its bands.", "The magnetic orders were compared without spin–orbit coupling, which is strong on Rh, and can change which is lowest.", "r²SCAN can choose the wrong magnetic order, or give one to a crystal that really has none."], "caution": "Some of these results are doubtful; see the notes after them.", "structure": {"cell": {"a": 5.66, "b": 5.637, "c": 9.79, "beta": 125.53}, "sites": [["Sr", "4e", 0.2453, 0.0278, 0.7499], ["Rh", "2a", 0, 0, 0], ["Sn", "2d", 0.5, 0, 0.5], ["O", "4e", 0.1787, 0.2189, 0.4692], ["O", "4e", 0.2484, 0.7153, 0.4642], ["O", "4e", 0.3097, 0.0087, 0.2461]], "relaxed_in": "r²SCAN", "before_relaxation": {"source": "a calculated one from the Alexandria database", "space_group": "P2_1/c", "cell": {"a": 5.719, "b": 5.732, "c": 9.879, "beta": 125.15}, "sites": [["Sr", "4e", 0.2423, 0.0348, 0.7493], ["Rh", "2a", 0, 0, 0], ["Sn", "2d", 0.5, 0, 0.5], ["O", "4e", 0.1702, 0.2153, 0.4612], ["O", "4e", 0.2448, 0.7108, 0.4609], ["O", "4e", 0.321, 0.0157, 0.2469]]}}, "values": {"formation_energy_eV_per_atom": -2.124, "energy_above_hull_meV_per_atom": 43, "cohesive_energy_eV_per_atom": 5.06, "band_gap_eV": 0.15, "gap_is_direct": false, "least_direct_gap_eV": 0.25, "density_g_per_cm3": 6.44, "volume_Å3_per_atom": 12.71, "magnetic_order": "antiferromagnetic", "kind_of_order_is_decided_in_this_method": true, "net_moment_μB_per_formula_unit": 0.0, "formation_energy_with_spin_orbit_eV_per_atom": -2.124, "band_gap_with_spin_orbit_eV": 0.14, "dimensions_of_bonding": 3, "is_polar": false, "nearest_neighbours_Å": {"Rh–O": 1.99, "Sn–O": 2.04, "Sr–O": 2.5}, "neighbours": {"Sr": "9 O at 2.50 to 3.05 Å [1 more O at 3.17 Å]", "Rh": "6 O (4 at 1.99 and 2 at 2.04 Å) [RhO₆ octahedron]", "Sn": "6 O (2 at 2.04, 2 at 2.06 and 2 at 2.07 Å) [SnO₆ octahedron]", "O1": "1 Rh at 1.99 Å, 1 Sn at 2.07 Å (Rh–O–Sn 159°) and 3 Sr (1 at 2.51, 1 at 2.77 and 1 at 2.78 Å)", "O2": "1 Rh at 2.04 Å, 1 Sn at 2.04 Å (Rh–O–Sn 158°) and 3 Sr (1 at 2.50, 1 at 2.74 and 1 at 2.80 Å)", "O3": "1 Rh at 1.99 Å, 1 Sn at 2.06 Å (Rh–O–Sn 159°) and 3 Sr (1 at 2.50, 1 at 2.64 and 1 at 3.05 Å)"}, "shortest_distances_of_other_pairs_Å": {"Sr–Rh": 3.32, "Sr–Sn": 3.33, "Sr–Sr": 3.96, "Rh–Sn": 3.98}, "lowest_mixture_of_other_formulas": [{"formula": "SrRhO3", "space_group": "Cmcm", "share_of_atoms": 0.5, "formation_energy_eV_per_atom": -1.853, "structure_is_by_analogy": true}, {"formula": "SrSnO3", "space_group": "Pnma", "share_of_atoms": 0.5, "formation_energy_eV_per_atom": -2.482, "structure_is_from": "the Materials Project"}], "energy_above_that_mixture_meV_per_atom": 43}, "notes_on_the_results": {"notes": ["Spin–orbit coupling changes the gap by at most a third, and on average narrows the direct gaps by under a third of the least one, so the bands are taken not to be inverted by it. Its band edges weren't searched for again with spin–orbit coupling, so its gap with that may be too wide.", "Without a U, the gap in r²SCAN of a compound with moments on an open d shell can be several times too narrow."]}, "run_times": {"relaxation_and_ground_state": ["The learned potential PET-MAD, first guess at the structure, which DFT may not use (20 atoms): 13 s on 4 vCPUs (Intel Xeon).", "r²SCAN single point (20 atoms, 36 k-points, spin-polarised): 33 s on 4 vCPUs (AMD EPYC).", "r²SCAN single point, 15 runs: from 7 s (20 atoms, 120 k-points, light settings) to 59 s (20 atoms, 400 k-points, spin-polarised) on 16 vCPUs (AMD EPYC), summing to 7.2 min.", "r²SCAN relaxation (20 atoms, 150 k-points, spin-polarised, 13 steps): 1.7 min on 16 vCPUs (AMD EPYC).", "r²SCAN single point with band energies, 4 runs (40 atoms, spin-polarised): from 34 s (32 k-points, bands at 16 k-points) to 1.9 min (200 k-points, bands at 109 k-points) on 16 vCPUs (AMD EPYC), summing to 4.5 min.", "r²SCAN+SOC single point with band energies (40 atoms, 32 k-points, bands at 16 k-points): 11 min on 16 vCPUs (AMD EPYC).", "Together these used 6.4 vCPU-hours."]}}